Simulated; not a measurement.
{"fragment": "RhHF5", "formula": "RhHF5", "face": "Rh(111)", "about": "Part of a network of reactions for the thermal atomic layer deposition of Rh on itself. The slab was cut from the crystal at rev-vdW-DF2's lattice (a = 3.811 Å), and is 6.6 Å thick, with its lowest 50% of atoms held. In rev-vdW-DF2's tests of this slab with Cl, CO and an adatom, a finer k-mesh than the energies' moved an energy of adsorption by up to 0.01 eV (0.6%), a wider cell (where the site was the same) by 0.04 eV (2.1%), and more held layers by 0.06 eV (3.0%), where the percentages are of those energies' mean size. The clean slab has no moment in rev-vdW-DF2, but r²SCAN+rVV10 has a magnetic state that is 3 meV an atom lower, which isn't used.", "method": "Plane-wave PAW DFT. rev-vdW-DF2 made the structures and vibrations, from starts that learned potentials proposed, and r²SCAN+rVV10, optB88-vdW and RPBE are single points on those structures. optB88-vdW is close kin to rev-vdW-DF2, so their agreement shows little, and RPBE has no dispersion, so it binds large fragments too weakly. A star marks what is adsorbed. Each fragment is alone in its cell on a clean face, where a film that grows is crowded and rough. Energies are electronic, with no zero-point energy unless they say so. The slab is Rh64, with its lowest 32 atoms held, in a cell of 1.01 nm² by 25 Å, with a dipole correction. Its k-mesh is 2×2 shifted for structures and 3×3 shifted for energies, which are extrapolated from a Gaussian smearing of 0.2 eV. Each energy had a search for lower electronic states. rev-vdW-DF2's also tested for a magnet, and the other methods have spin only where it found one. Free molecules and solids were relaxed in rev-vdW-DF2 too, in cells and meshes of their own, and each method has one cutoff for them and the slab. Atoms count as bonded within 1.22 times the sum of their covalent radii plus 0.1 Å, and hollows of different stacking aren't told apart. Wavenumbers are with the slab held still, so by the reduced mass the stretch of a bond to one of its atoms is too low, by up to about half where that atom is much the lighter.", "search": "The learned potential PET-MAD relaxed 112 starts, which were made by docking it at random sites. It then tried 96 changes to the lowest. Another learned potential relaxed 144 more starts. DFT relaxed 2 of the proposed structures.", "known_errors": ["Against 9 binding energies of H, O and small molecules on Ru, Rh and Ir, derived from measurements, the mean absolute error was 0.33 eV (29% of the mean size) in rev-vdW-DF2, 0.49 (43%) in r²SCAN+rVV10, 0.33 (29%) in optB88-vdW and 0.29 (25%) in RPBE. In rev-vdW-DF2, all of them were too strong. RPBE's error is mostly that of NH₃ and two alkanes, which it binds too weakly or not at all. In rev-vdW-DF2, 7 differences between them of over 0.2 eV (0.61 on average) were 25% off, and 100% had the right sign. So rev-vdW-DF2 missed our pass mark (0.2 eV and 25%, with differences under 50% off and 85% right in sign). Trends between faces are barely tested. No measured case had a halogen, a precursor or a large ligand, or was on Mo or a compound.", "In all 26 whole reactions that were checked against tabulated enthalpies (of metal halides, carbonyls and RuO₄), all four methods put the way from the gaseous precursor to the film too far uphill, by a mean 1.6 to 1.9 eV a molecule (47% to 57% of the mean size). Their spread doesn't show this error, and how it's shared among the steps is unknown.", "A random 75 early fragments were searched again, about three times as hard and from another seed. In rev-vdW-DF2 that found a state over 0.1 eV lower (3% of a mean formation energy) in 6 of them, by at most 0.8 eV. The larger ones among them had had about 50 to 65 starts on PET-MAD, where later ones have 112."], "first_starts_that_became_something_else_on_PET-MAD": {"RhHF4* + F*": 37, "RhF5* + H*": 31, "RhHF3* + 2 F*": 3, "RhF4* + F* + H*": 2, "others": 2}, "formation_energy_eV": {"reaction": "Rh(solid) + 5 HF(g) → RhHF5* + 2 H2(g)", "rev-vdW-DF2": 2.25, "r²SCAN+rVV10": 1.27, "optB88-vdW": 1.85, "RPBE": 3.67, "range": "2.40 eV, 106% of their mean size (0.98 eV without RPBE)", "signs": "agree"}, "in_rev-vdW-DF2": {"bonded": "Rh to 2 Rh; F to 1 Rh (×4); H to 3 Rh", "bonds_to_the_slab_Å": {"Rh1–Rh(s)": [2.71, 2.71], "F2–Rh(s)": [2.2], "F4–Rh(s)": [2.12], "F5–Rh(s)": [2.16], "F6–Rh(s)": [2.16], "H7–Rh(s)": [1.75, 1.75, 1.78]}, "own_bonds_Å": {"Rh1–F2": 2.02, "Rh1–F3": 1.89, "Rh1–F4": 2.01, "Rh1–F5": 1.99, "Rh1–F6": 1.99, "Rh1–H7": 1.92}, "bader_charge_e": -1.43, "bader_charges_e": {"Rh1": 1.47, "F2": -0.57, "F3": -0.5, "F4": -0.56, "F5": -0.56, "F6": -0.56, "H7": -0.15}, "work_function_eV": {"clean": 5.43, "with_it": 7.0}, "d_band_centre_of_the_bonded_atoms_when_clean_eV": -1.77, "largest_move_of_a_slab_atom_Å": 0.16, "wavenumbers_cm-1": "58 64 79 128 129 158 161 212 218 243 256 280 332 415 432 451 473 593 771 1244 1263", "structure_Å": "Rh1 0.00 0.00 2.31; F2 -1.75 1.01 2.26; F3 0.04 -0.02 4.20; F4 1.74 -1.00 2.16; F5 -0.97 -1.73 2.16; F6 1.02 1.70 2.16; H7 -0.61 0.35 0.53; Rh(s) 0.81 1.26 0.05; Rh(s) -0.68 -1.33 0.05; Rh(s) -2.11 1.22 0.10; Rh(s) 2.08 -1.20 0.08"}, "run_times": ["a search for a fragment's poses with the learned potential PET-MAD (71 atoms): 1,118 s on 16 vCPUs (Intel Xeon).", "relaxations with a learned potential, and not DFT (71 atoms): 16 s on one shared H100.", "rev-vdW-DF2 relaxation of a slab, 3 runs (64 to 71 atoms): 27 to 237 s each on 16 vCPUs (AMD EPYC, Intel Xeon).", "rev-vdW-DF2 single point on a slab, with a search for lower electronic states, 3 runs (64 to 71 atoms): 18 to 473 s each on 16 vCPUs (AMD EPYC, Intel Xeon).", "r²SCAN+rVV10 single point on a slab, with a search for lower electronic states, 2 runs (64 to 71 atoms): 101 to 794 s each on 16 vCPUs (AMD EPYC, Intel Xeon).", "optB88-vdW single point on a slab, with a search for lower electronic states, 2 runs (64 to 71 atoms): 40 to 100 s each on 16 vCPUs (AMD EPYC, Intel Xeon).", "RPBE single point on a slab, with a search for lower electronic states, 2 runs (64 to 71 atoms): 29 to 72 s each on 16 vCPUs (AMD EPYC, Intel Xeon).", "rev-vdW-DF2 force constants of an adsorbate by finite differences in the DFT code, 2 runs (71 atoms): 452 to 1,628 s each on 16 vCPUs (Intel Xeon)."]}